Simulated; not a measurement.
{"formula": "Ag12Zn3Ga", "space_group": "P4/mmm", "property": "Bader charges", "method": {"name": "r²SCAN, with Bader's analysis of the density", "program": "our DFT code", "known_error": "In our tests on over 100 crystals, our DFT code's and VASP's mean charges of an element differed by 0.01 e in the median, and by about 0.3 e at most, in perchlorates, where our DFT code's match a calculation with all the electrons."}, "notes": ["A Bader charge is not an oxidation state: in a salt it's usually smaller, and in an alloy it also counts how the atoms share the space.", "Our own script averages the atoms' charges, and gives any maximum of the density on a bond between two like atoms of a non-metal or metalloid to those atoms.", "Electrons between the atoms, as in an electride, count as an atom's unless the density has a maximum there."], "structure": {"cell": {"a": 4.051, "c": 16.172}, "sites": [["Ag", "1a", 0, 0, 0], ["Ag", "1b", 0, 0, 0.5], ["Ag", "2g", 0, 0, 0.2484], ["Ag", "4i", 0, 0.5, 0.1241], ["Ag", "4i", 0, 0.5, 0.373], ["Zn", "1c", 0.5, 0.5, 0], ["Zn", "2h", 0.5, 0.5, 0.2483], ["Ga", "1d", 0.5, 0.5, 0.5]], "relaxed_in": "r²SCAN", "starting_structure": "a calculated one from the Alexandria database"}, "values": {"mean_charges_e": {"Ag": -0.1, "Zn": 0.33, "Ga": 0.26}, "mean_basin_volumes_Å3": {"Ag": 17.4, "Zn": 13.8, "Ga": 15.6}}, "ground_state": {"method": "r²SCAN", "program": "our DFT code", "energy_above_hull_meV_per_atom": 24, "magnetic_order": "none"}, "run_times": {"this_property": ["Our DFT code, r²SCAN single point with Bader charges (16 atoms, 768 k-points): 17 s on 16 vCPUs (AMD EPYC)."]}}